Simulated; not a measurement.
{"formula": "C16H10N4O5", "space_group": "C2/c", "property": "effective masses", "method": {"name": "r²SCAN+rVV10 without spin–orbit coupling or phonons, as the bare bands' conductivity masses, averaged over each edge's carriers at 300 K", "program": "The DFT code and BoltzTraP2 26.3.1"}, "notes": ["A carrier's mass is the harmonic mean over directions.", "The distance to the next band is the least at one k-point, among the states within 0.1 eV of the edge.", "Coordinates of k are in the reciprocal axes of the conventional cell.", "The remaining notes are on the crystal's structure and ground state.", "In a crystal of molecules, the gap in r²SCAN+rVV10 was typically 35 to 45% narrower than by G₀W₀ in our tests."], "structure": {"cell": {"a": 11.259, "b": 10.313, "c": 11.608, "beta": 108.63}, "sites": [["C", "8f", 0.0304, 0.096, 0.3867], ["C", "8f", 0.0673, 0.2756, 0.5349], ["C", "8f", 0.0683, 0.0216, 0.8529], ["C", "8f", 0.1025, 0.1513, 0.4963], ["C", "8f", 0.175, 0.0858, 0.927], ["C", "8f", 0.2093, 0.0875, 0.5724], ["C", "8f", 0.2237, 0.3519, 0.3139], ["C", "8f", 0.2448, 0.0319, 0.0362], ["H", "8f", 0.0547, 0.1437, 0.1681], ["H", "8f", 0.0884, 0.3702, 0.1595], ["H", "8f", 0.1276, 0.4096, 0.6708], ["H", "8f", 0.1716, 0.4197, 0.9076], ["H", "8f", 0.2017, 0.1775, 0.8969], ["O", "4e", 0, 0.9128, 0.25], ["O", "8f", 0.0267, 0.3404, 0.0225], ["O", "8f", 0.1271, 0.4165, 0.2397], ["N", "8f", 0.145, 0.3204, 0.6419], ["N", "8f", 0.2471, 0.2607, 0.7196]], "relaxed_in": "r²SCAN+rVV10", "starting_structure": "a measured one from the Crystallography Open Database"}, "values": {"electron_mass_mₑ": 3.7, "electron_masses_by_direction_mₑ": {"at 7° from the normal to the ab plane": 2.0, "at 7° from a": 4.5, "along b": 13}, "electron_density_of_states_mass_mₑ": 4.2, "effective_density_of_conduction_states_at_300_K_per_cm3": 2.1e+20, "conduction_bottom_at": "Γ", "distance_to_the_next_conduction_band_eV": 0.01, "hole_mass_mₑ": 3.5, "hole_masses_by_direction_mₑ": {"at 2° from [101]": 1.9, "along b": 5.2, "along [10−1]": 6.8}, "hole_density_of_states_mass_mₑ": 3.5, "effective_density_of_valence_states_at_300_K_per_cm3": 1.7e+20, "valence_top_at": "zone-boundary point k = (1, 0, 0)", "distance_to_the_next_valence_band_eV": 0.06}, "ground_state": {"method": "r²SCAN+rVV10", "program": "dft", "energy_above_hull_meV_per_atom": 244, "magnetic_order": "none"}, "notes_on_the_results": {"on_the_method": {"known_error": "We have no test on crystals of molecules or on bands as narrow as its electrons' and holes', whose masses depend strongly on the functional, and whose real carriers often hop as small polarons."}}, "run_times": {"this_property": ["r²SCAN+rVV10 single point with band energies, 5 runs (70 atoms, 18 k-points): from 20 s (bands at 32 k-points) to 2.1 min (bands at 320 k-points) on 16 vCPUs, summing to 4.7 min.", "BoltzTraP2, band interpolation and Boltzmann transport (70 atoms, 9 bands, 291 irreducible k-points): 5 s on 4 vCPUs (AMD EPYC).", "Together these used 76 vCPU-minutes."]}}